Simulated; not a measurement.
{"formula": "Ti4CN3", "space_group": "P2/c", "property": "electron–phonon coupling and superconductivity", "method": {"name": "Harmonic phonons and their coupling to the electrons by linear response in PBEsol, without spin–orbit coupling, and then the isotropic Eliashberg equations, with an assumed μ* of 0.13, the conventional value (arXiv:cond-mat/9604124), which we take at the phonons' root mean square energy", "program": "dft", "known_error": "In our tests on 33 superconductors, which were without spin–orbit coupling, it missed the measured transition temperatures by a factor of about two on average, and 19 values of λ that are inferred from experiment by a factor of 1.4."}, "notes": ["The mesh of phonons stands for a supercell 12 Å wide. The electrons' smearing of 0.4 eV, with which the phonons were calculated, can hide a weak charge-density wave. For the sums over the Fermi surface, the phonons and their coupling were interpolated onto a much denser mesh.", "With an eighth of the points on the mesh for the Fermi surface, λ comes out within 1%, and the transition within 0.1 K. The full mesh's density of states is within 3% of the converged one. The phonons' own mesh wasn't refined. At q = (0, 0.5, 0), q = (0, 0.5, 0.5), q = (0.5, 0.5, 0) and q = (0.5, 0.5, −0.5) in the reciprocal axes of the cell that is given, where a distortion would double the primitive cell, the phonons are merely interpolated, so an instability there could be missed.", "Our own script gets the gap at 0 K, which is Δ and not 2Δ, from the isotropic transition by Mitrović's fit, the coherence length from that gap, and the penetration depth from λ and the plasma energy, as means over directions for a crystal without defects.", "It's in PBEsol since the DFT code's linear response in r²SCAN, as we've set it up, could have outlasted the time that we give a run."], "caution": "Some of these results are doubtful; see the notes after them.", "values": {"electron_phonon_coupling_lambda": 0.5, "lambda_by_the_element_that_moves": {"Ti": 0.33, "C": 0.04, "N": 0.14}, "three_lowest_branches_share_of_lambda_percent": 9, "most_strongly_coupled_share_of_the_zone_that_gives_half_of_lambda_percent": 44, "superconducting_temperature_K": 3.2, "superconducting_temperature_at_other_mu_star_K": {"0.10": 5.4, "0.16": 1.6}, "superconducting_temperature_anisotropic_K": 3.5, "superconducting_temperature_by_mcmillans_formula_K": 3.6, "superconducting_temperature_by_allen_and_dynes_formula_K": 3.7, "superconducting_gap_meV": 0.48, "gap_spread_percent": 46, "london_penetration_depth_nm": 44, "coherence_length_nm": 160, "sommerfeld_coefficient_with_phonon_enhancement_mJ_per_K2_per_mol_of_formula_units": 10, "states_of_both_spins_at_fermi_level_per_eV_per_atom": 0.37, "plasma_energy_eV": 5.5, "root_mean_square_fermi_speed_1e6_m_per_s": 0.55, "coupling_weighted_logarithmic_mean_phonon_energy_meV": 41, "coupling_weighted_root_mean_square_phonon_energy_meV": 49, "lambda_times_mean_square_phonon_energy_meV2": 1200, "phonon_energy_below_which_half_of_lambda_lies_meV": 39, "highest_phonon_energy_meV": 85}, "structure": {"cell": {"a": 5.219, "b": 6.016, "c": 5.211, "beta": 109.49}, "sites": [["Ti", "4g", 0.244, 0.1228, 0.0018], ["Ti", "4g", 0.2511, 0.3716, 0.4928], ["C", "2e", 0, 0.1259, 0.25], ["N", "2e", 0, 0.623, 0.25], ["N", "2f", 0.5, 0.3764, 0.25], ["N", "2f", 0.5, 0.8731, 0.25]], "relaxed_in": "r²SCAN", "starting_structure": "a calculated one from the Alexandria database"}, "ground_state": {"method": "r²SCAN", "program": "dft", "energy_above_hull_meV_per_atom": 0, "magnetic_order": "none"}, "notes_on_the_results": {"notes": ["The values aren't for the structure given, but for the one to which it relaxes again in PBEsol, where its volume is 2.1% smaller.", "The density of states is averaged over much less than 0.1 eV, and a mean over that range differs from it.", "The anisotropic transition temperature is from equations that let the gap vary over the Fermi surface, and follow the density of states away from the Fermi level. At a quarter of that temperature, the middle 90% of the states at the Fermi level have gaps of 0.39 to 0.62 meV, a spread of 46% of their mean."]}, "run_times": {"this_property": ["PBEsol single point (16 atoms, 60 k-points): 8 s on 4 vCPUs (AMD EPYC).", "PBEsol single point (16 atoms, 576 k-points): 10 s on 16 vCPUs (AMD EPYC).", "PBEsol relaxation (16 atoms, 216 k-points, 8 steps): 15 s on 16 vCPUs (AMD EPYC).", "PBEsol DFPT electron–phonon coupling with its ground state, Boltzmann resistivity and Eliashberg equations (16 atoms, 216 k-points, 8-point q-mesh, 4,096-point fine k- and q-mesh): 81 min on 60 vCPUs (Intel Xeon).", "Together these used 82 vCPU-hours."]}}